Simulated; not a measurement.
{"formula": "KCo(HCO2)3", "space_group": "P6_322", "property": "refractive index and optical absorption", "method": {"name": "r²SCAN+U by independent particles, moved to HSE06's gap, without excitons, local fields, phonons or spin–orbit coupling", "program": "dft", "known_error": "We have no test on magnets, and in our tests on 54 other crystals with direct gaps over 1.2 eV, it missed the refractive index measured below the gap by 3% on average."}, "notes": ["In a magnet one shift for all transitions is crude, and those within an ion's own shell, which colour many such crystals, are missing.", "The onsets share the error of HSE06's gap. In our tests on 44 magnetic insulators of 3d metals, HSE06 missed the measured gap, mostly an edge of absorption, by 0.7 eV on average, and was usually too wide.", "The remaining notes are on the crystal's structure and ground state.", "In our tests on oxides, the gap in r²SCAN with a U missed measured ones by 0.5 eV on average, and was about as often too wide as too narrow.", "r²SCAN+U can choose the wrong magnetic order, or give one to a crystal that really has none."], "caution": "The crystal's structure or ground state is in some doubt; see the notes after the results.", "values": {"refractive_index_at_long_wavelengths": 1.54, "electronic_permittivity": 2.37, "refractive_index_at_589_nm": 1.56, "refractive_index_at_589_nm_by_polarisation": {"across c": 1.52, "along c": 1.62}, "birefringence_at_long_wavelengths": 0.088, "birefringence_at_589_nm": 0.095, "abbe_number": 46, "onset_of_direct_absorption_at_1_per_μm_eV": 4.94, "onset_above_band_gap_eV": 0.03, "onset_of_direct_absorption_at_10_per_μm_eV": 6.07, "direct_absorption_at_589_nm_per_μm": 0, "efficiency_of_an_ideal_solar_cell_0.5_μm_thick_by_direct_absorption_percent": 0.0}, "structure": {"cell": {"a": 7.049, "c": 8.442}, "sites": [["K", "2b", 0, 0, 0.25], ["Co", "2c", "1/3", "2/3", 0.25], ["H", "6g", 0.5946, 0, 0], ["C", "6g", 0.4389, 0, 0], ["O", "12i", 0.0993, 0.4049, 0.1105]], "relaxed_in": "r²SCAN+U (U = 2.3 eV on Co)", "starting_structure": "a measured one from the Crystallography Open Database"}, "ground_state": {"method": "r²SCAN+U", "program": "dft", "energy_above_hull_meV_per_atom": 120, "magnetic_order": "antiferromagnetic"}, "notes_on_the_results": {"notes": ["Every transition is moved up by 1.06 eV, which makes the least direct gap 4.94 eV, as in HSE06. The band gap in HSE06 is 4.91 eV, and without phonons nothing is absorbed between the two.", "The transition across r²SCAN+U's least direct gap, at A, is forbidden or nearly so: its Kane energy 2|p|²/m is under 0.01 eV. The first transition at that point whose mean Kane energy is 1 eV or more lies 2.34 eV higher.", "Some polarisation reaches 1 per μm at 4.94 eV, and at 5.06 eV all of them do, a spread of 0.12 eV. By axis, it is first reached at 4.94 eV across c and 5.02 eV along c. In between, the strongest absorption falls back to 1.1 per μm, at 5.01 eV.", "Up to 12 eV, the mean ε₂, smoothed, has peaks of 1.3 at 6.4 eV, 2.8 at 7.7 eV and 2.0 at 11.3 eV.", "The remaining notes are on the crystal's structure and ground state.", "The lowest calculated mixture of competing phases rests on the fitted energy of Co, with which that metal's compounds are usually off by 0.1 eV for each of its atoms, and seldom by over 0.3. Alloys and other metal-rich compounds of Co are left out in r²SCAN+U, and one of them might lower the mixture."]}, "run_times": {"this_property": ["HSE06 single point with band energies (28 atoms, 3×3×3 k-mesh, bands at 3 k-points, spin-polarised): 74 s on 16 vCPUs (AMD EPYC).", "r²SCAN+U single point with independent-particle optics, 2 runs (28 atoms, 135 k-points, spin-polarised): 78 s (1 k-point for the optics, 57 empty bands) and 13 min (90 empty bands) on 16 vCPUs (AMD EPYC).", "Together these used 4.1 vCPU-hours."]}}